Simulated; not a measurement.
{"formula": "FeMo2Se4", "space_group": "P-1", "property": "band gap under pressure", "method": {"name": "r²SCAN, from cells of slightly less and more volume with the shape and atoms relaxed, at 0 K", "program": "dft", "known_error": "In our tests of r²SCAN on nine mostly stiff crystals without moments, the gap's dE/d ln V was on average 1.0 eV from the measured one and its dE/dP 7 meV per GPa, though a soft crystal's error per GPa can be many times that."}, "notes": ["The remaining notes are on the crystal's structure and ground state.", "r²SCAN puts the magnetic metals Cr, Fe and Co too low in energy beside many of their compounds, so this crystal's energy above the hull may be too high."], "caution": "The crystal's structure or ground state is in some doubt; see the notes after the results.", "values": {"gap_slope_with_pressure_meV_per_GPa": -25.6, "gap_slope_with_log_volume_eV": 1.29, "least_direct_gap_slope_with_log_volume_eV": 1.29, "hydrostatic_bulk_modulus_GPa": 50.4}, "structure": {"cell": {"a": 6.612, "b": 6.618, "c": 6.714, "alpha": 92.64, "beta": 93.74, "gamma": 94.28}, "sites": [["Fe", "2i", 0.0538, 0.4078, 0.2408], ["Mo", "2i", 0.0839, 0.7631, 0.446], ["Mo", "2i", 0.2631, 0.463, 0.5926], ["Se", "2i", 0.1115, 0.3042, 0.8905], ["Se", "2i", 0.2313, 0.1348, 0.3735], ["Se", "2i", 0.2626, 0.7933, 0.7885], ["Se", "2i", 0.3679, 0.6172, 0.2646]], "relaxed_in": "r²SCAN", "starting_structure": "a guess, made by putting other elements into another crystal's structure, and relaxing or resizing it with learned potentials"}, "ground_state": {"method": "r²SCAN", "program": "dft", "energy_above_hull_meV_per_atom": 106, "band_gap_eV": 0.38, "magnetic_order": "none"}, "notes_on_the_results": {"notes": ["With 1% less and more volume (steps of 0.01 in ln V), and the shape and atoms relaxed, the pressure changes by +0.52 and −0.49 GPa, which is a bulk modulus of 50.4 GPa. Each 1% of volume changes a by 0.34%, b by 0.33% and c by 0.32%, and the angles too.", "The r²SCAN gap changes by −13 meV when squeezed and by +13 meV when stretched, so dE/d ln V is 1.29 eV and dE/dP is −25.6 meV per GPa.", "The gap stays direct, so the least direct gap has nearly the same slope.", "The remaining notes are on the crystal's structure and ground state.", "In r²SCAN, a gap as narrow as this crystal's is often half the real one, or less."]}, "run_times": {"this_property": ["r²SCAN relaxation in a fixed cell, 9 runs (14 atoms, 144 k-points): from 28 s (3 steps) to 1.8 min (6 steps) on 16 vCPUs, summing to 7.5 min.", "r²SCAN single point with band energies, 3 runs (14 atoms, 90 k-points): from 11 s (bands at 68 k-points) to 13 s (bands at 94 k-points) on 16 vCPUs (AMD EPYC), summing to 35 s.", "Together these used 2.2 vCPU-hours."]}}